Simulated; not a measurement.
{"formula": "Na2CdSi2O6", "space_group": "Pmn2_1", "property": "refractive index and optical absorption", "method": {"name": "r²SCAN by independent particles, moved to HSE06's gap, without excitons, local fields, phonons or spin–orbit coupling", "program": "dft", "known_error": "In our tests on 54 crystals with direct gaps over 1.2 eV, it missed the refractive index measured below the gap by 3% on average, while Abbe numbers were about a quarter too high, and absorption near the edge was often only half the measured."}, "notes": ["The remaining notes are on the crystal's structure and ground state.", "The gap in r²SCAN is typically 20 to 30% too narrow, by our tests."], "values": {"refractive_index_at_long_wavelengths": 1.63, "electronic_permittivity": 2.66, "refractive_index_at_589_nm": 1.65, "refractive_index_at_589_nm_by_polarisation": {"along a": 1.64, "along b": 1.65, "along c": 1.65}, "birefringence_at_long_wavelengths": 0.012, "birefringence_at_589_nm": 0.012, "abbe_number": 56, "onset_of_direct_absorption_at_1_per_μm_eV": 5.46, "onset_above_band_gap_eV": 0.66, "onset_of_direct_absorption_at_10_per_μm_eV": 6.37, "direct_absorption_at_589_nm_per_μm": 0, "efficiency_of_an_ideal_solar_cell_0.5_μm_thick_by_direct_absorption_percent": 0.0}, "structure": {"cell": {"a": 10.415, "b": 7.453, "c": 10.492}, "sites": [["Na", "2a", 0, 0.0078, 0], ["Na", "2a", 0, 0.2244, 0.2345], ["Na", "4b", 0.2251, 0.7849, 0.9945], ["Na", "4b", 0.2414, 0.7283, 0.5176], ["Cd", "2a", 0, 0.2339, 0.764], ["Cd", "2a", 0, 0.4831, 0.5108], ["Cd", "2a", 0, 0.7498, 0.7601], ["Si", "2a", 0, -0.0003, 0.4746], ["Si", "2a", 0, 0.5002, 0.0406], ["Si", "4b", 0.2232, 0.5308, 0.2517], ["Si", "4b", 0.2231, 0.9683, 0.2643], ["O", "2a", 0, 0.1771, 0.564], ["O", "2a", 0, 0.3213, 0.9558], ["O", "2a", 0, 0.6931, 0.9757], ["O", "2a", 0, 0.8036, 0.5385], ["O", "4b", 0.1253, 0.0266, 0.3817], ["O", "4b", 0.1241, 0.4743, 0.1366], ["O", "4b", 0.1359, 0.5229, 0.6992], ["O", "4b", 0.1359, 0.9777, 0.8138], ["O", "4b", 0.1722, 0.0462, 0.1332], ["O", "4b", 0.1759, 0.4497, 0.3856], ["O", "4b", 0.2202, 0.7487, 0.2624]], "relaxed_in": "r²SCAN", "starting_structure": "a calculated one from the Materials Project"}, "ground_state": {"method": "r²SCAN", "program": "dft", "energy_above_hull_meV_per_atom": 9, "magnetic_order": "none"}, "notes_on_the_results": {"notes": ["Every transition is moved up by 1.10 eV, which makes the least direct gap 4.80 eV, as in HSE06. That is also its band gap.", "The transition across r²SCAN's least direct gap, at Γ, is forbidden or nearly so: its Kane energy 2|p|²/m is under 0.01 eV. The first transition at that point whose mean Kane energy is 1 eV or more lies 1.36 eV higher.", "Direct absorption that is under 1 per μm, but can still matter in a thick piece, begins at the least direct gap of 4.80 eV.", "Some polarisation reaches 1 per μm at 5.41 eV, and at 5.52 eV all of them do, a spread of 0.12 eV. By axis, it is first reached at 5.41 eV along a, 5.47 eV along b and 5.52 eV along c.", "Up to 12 eV, the mean ε₂, smoothed by 0.1 eV, has a peak of 2.5 at 10.8 eV.", "The onsets share the error of HSE06's gap. In our tests on crystals other than halides to which it gave 4 to 6 eV, HSE06 missed 14 measured band gaps by 0.4 eV on average, nearly always too narrow, and 28 edges of absorption by as much, either way."]}, "run_times": {"this_property": ["HSE06 single point with band energies (66 atoms, 8 k-points, bands at 4 k-points): 50 s on 32 vCPUs (AMD EPYC).", "r²SCAN single point with independent-particle optics (66 atoms, 24 k-points, 12-point k-mesh for the optics, 427 bands, k·p interpolation between the k-points): 94 s on 16 vCPUs (AMD EPYC).", "r²SCAN single point with independent-particle optics (66 atoms, 24 k-points, 1 k-point for the optics, 107 empty bands): 78 s on 16 vCPUs (AMD EPYC).", "Together these used 73 vCPU-minutes."]}}